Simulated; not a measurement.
{"formula": "FeTa2F12", "space_group": "P-1", "property": "infrared spectrum", "method": {"name": "r²SCAN+U+rVV10 (U = 2.5 eV on Fe), from the harmonic vibrations at Γ and the Born charges, with those charges from Berry phases, and with the electronic permittivity in HSE06", "program": "dft", "known_error": "In our tests of r²SCAN on 200 measured infrared and Raman lines of 41 crystals, half of the frequencies were within 1.6% and nine in ten within 7%, soft ones worst, but no intensity was compared with a measurement; none of those tests was on a magnet."}, "notes": ["In our tests HSE06's electronic permittivity was 5% below the measured one in MnO, and 7 to 25% below PBEsol+U's in four oxides.", "By symmetry, the optical modes are 21Ag, seen in Raman spectra alone; and 21Au, seen in infrared spectra alone.", "Only a few kinds of bond are examined in naming a mode's motion, so it may also stretch others.", "The lines are at their harmonic, transverse frequencies. Stability away from Γ wasn't calculated. Intensities are areas, averaged over directions and for a mole of the formula as it's written. A relative one has the largest as 100, and is null where symmetry forbids the line. Only the main shares of the kinetic energy are given.", "The values leave out spin–orbit coupling.", "The remaining notes are on the crystal's structure and ground state.", "In our tests on five chlorides and bromides, the gap in r²SCAN with a U was up to 1.5 eV too narrow. We have tested no fluoride, whose gap may be several eV too narrow.", "r²SCAN+U+rVV10 can choose the wrong magnetic order, or give one to a crystal that really has none."], "caution": "The crystal's structure or ground state is in some doubt; see the notes after the results.", "values": {"infrared_active_lines": 21, "strongest_line_cm-1": 555, "its_intensity_km_per_mol": 939, "total_intensity_km_per_mol": 4212, "highest_polar_longitudinal_frequency_cm-1": 741, "lines": [{"frequency_cm-1": 63, "symmetry": "Ag", "relative_intensity": null, "raman_active": true, "kinetic_energy": "Ta 56%, F 44%"}, {"frequency_cm-1": 67, "symmetry": "Ag", "relative_intensity": null, "raman_active": true, "kinetic_energy": "Ta 60%, F 40%"}, {"frequency_cm-1": 77, "symmetry": "Ag", "relative_intensity": null, "raman_active": true, "kinetic_energy": "Ta 62%, F 38%"}, {"frequency_cm-1": 89, "symmetry": "Au", "relative_intensity": 0, "raman_active": false, "kinetic_energy": "F 86%"}, {"frequency_cm-1": 93, "symmetry": "Au", "relative_intensity": 0, "raman_active": false, "kinetic_energy": "F 92%"}, {"frequency_cm-1": 102, "symmetry": "Au", "relative_intensity": 0, "raman_active": false, "kinetic_energy": "F 95%"}, {"frequency_cm-1": 111, "symmetry": "Ag", "relative_intensity": null, "raman_active": true, "kinetic_energy": "F 92%"}, {"frequency_cm-1": 120, "symmetry": "Ag", "relative_intensity": null, "raman_active": true, "kinetic_energy": "F 94%"}, {"frequency_cm-1": 139, "symmetry": "Au", "relative_intensity": 7, "raman_active": false, "kinetic_energy": "F 93%"}, {"frequency_cm-1": 143, "symmetry": "Au", "relative_intensity": 6, "raman_active": false, "kinetic_energy": "F 88%"}, {"frequency_cm-1": 143, "symmetry": "Ag", "relative_intensity": null, "raman_active": true, "kinetic_energy": "F 96%"}, {"frequency_cm-1": 153, "symmetry": "Ag", "relative_intensity": null, "raman_active": true, "kinetic_energy": "F 94%"}, {"frequency_cm-1": 171, "symmetry": "Ag", "relative_intensity": null, "raman_active": true, "kinetic_energy": "F 95%"}, {"frequency_cm-1": 173, "symmetry": "Au", "relative_intensity": 14, "raman_active": false, "kinetic_energy": "F 61%, Fe 27%"}, {"frequency_cm-1": 174, "symmetry": "Au", "relative_intensity": 12, "raman_active": false, "kinetic_energy": "F 73%, Fe 22%"}, {"frequency_cm-1": 184, "symmetry": "Au", "relative_intensity": 15, "raman_active": false, "kinetic_energy": "F 53%, Fe 27%, Ta 20%"}, {"frequency_cm-1": 190, "symmetry": "Au", "relative_intensity": 15, "raman_active": false, "kinetic_energy": "F 77%, Ta 21%"}, {"frequency_cm-1": 195, "symmetry": "Ag", "relative_intensity": null, "raman_active": true, "kinetic_energy": "F 88%"}, {"frequency_cm-1": 218, "symmetry": "Ag", "relative_intensity": null, "raman_active": true, "kinetic_energy": "F 90%"}, {"frequency_cm-1": 223, "symmetry": "Au", "relative_intensity": 10, "raman_active": false, "kinetic_energy": "F 62%, Fe 24%"}, {"frequency_cm-1": 242, "symmetry": "Ag", "relative_intensity": null, "raman_active": true, "kinetic_energy": "F 90%"}, {"frequency_cm-1": 245, "symmetry": "Au", "relative_intensity": 2, "raman_active": false, "kinetic_energy": "F 64%, Fe 29%"}, {"frequency_cm-1": 253, "symmetry": "Ag", "relative_intensity": null, "raman_active": true, "kinetic_energy": "F 86%"}, {"frequency_cm-1": 268, "symmetry": "Au", "relative_intensity": 5, "raman_active": false, "kinetic_energy": "F 84%"}, {"frequency_cm-1": 287, "symmetry": "Ag", "relative_intensity": null, "raman_active": true, "kinetic_energy": "F 100%"}, {"frequency_cm-1": 300, "symmetry": "Au", "relative_intensity": 7, "raman_active": false, "kinetic_energy": "F 53%, Fe 43%"}, {"frequency_cm-1": 302, "symmetry": "Ag", "relative_intensity": null, "raman_active": true, "kinetic_energy": "F 99%"}, {"frequency_cm-1": 313, "symmetry": "Ag", "relative_intensity": null, "raman_active": true, "kinetic_energy": "F 95%"}, {"frequency_cm-1": 314, "symmetry": "Au", "relative_intensity": 10, "raman_active": false, "kinetic_energy": "F 80%, Fe 17%"}, {"frequency_cm-1": 340, "symmetry": "Au", "relative_intensity": 10, "raman_active": false, "kinetic_energy": "F 74%, Fe 23%"}, {"frequency_cm-1": 461, "symmetry": "Ag", "relative_intensity": null, "raman_active": true, "kinetic_energy": "F 96%", "motion": "stretches Ta–F"}, {"frequency_cm-1": 489, "symmetry": "Au", "relative_intensity": 70, "raman_active": false, "kinetic_energy": "F 95%", "motion": "stretches Ta–F"}, {"frequency_cm-1": 503, "symmetry": "Ag", "relative_intensity": null, "raman_active": true, "kinetic_energy": "F 95%", "motion": "stretches Ta–F"}, {"frequency_cm-1": 517, "symmetry": "Au", "relative_intensity": 70, "raman_active": false, "kinetic_energy": "F 95%", "motion": "stretches Ta–F"}, {"frequency_cm-1": 555, "symmetry": "Au", "relative_intensity": 100, "raman_active": false, "kinetic_energy": "F 89%", "motion": "stretches Ta–F"}, {"frequency_cm-1": 625, "symmetry": "Ag", "relative_intensity": null, "raman_active": true, "kinetic_energy": "F 90%", "motion": "stretches Ta–F"}, {"frequency_cm-1": 658, "symmetry": "Ag", "relative_intensity": null, "raman_active": true, "kinetic_energy": "F 91%", "motion": "stretches Ta–F"}, {"frequency_cm-1": 661, "symmetry": "Au", "relative_intensity": 41, "raman_active": false, "kinetic_energy": "F 91%", "motion": "stretches Ta–F"}, {"frequency_cm-1": 677, "symmetry": "Au", "relative_intensity": 43, "raman_active": false, "kinetic_energy": "F 92%", "motion": "stretches Ta–F"}, {"frequency_cm-1": 682, "symmetry": "Ag", "relative_intensity": null, "raman_active": true, "kinetic_energy": "F 91%", "motion": "stretches Ta–F"}, {"frequency_cm-1": 728, "symmetry": "Au", "relative_intensity": 9, "raman_active": false, "kinetic_energy": "F 97%", "motion": "stretches Ta–F"}, {"frequency_cm-1": 734, "symmetry": "Ag", "relative_intensity": null, "raman_active": true, "kinetic_energy": "F 95%", "motion": "stretches Ta–F"}]}, "structure": {"cell": {"a": 4.951, "b": 5.443, "c": 8.731, "alpha": 74.61, "beta": 90.15, "gamma": 63.06}, "sites": [["Fe", "1a", 0, 0, 0], ["Ta", "2i", 0.2586, 0.517, 0.7266], ["F", "2i", 0.0323, 0.2608, 0.4528], ["F", "2i", 0.0061, 0.7308, 0.8663], ["F", "2i", 0.0719, 0.2655, 0.7994], ["F", "2i", 0.4511, 0.742, 0.0688], ["F", "2i", 0.4515, 0.7441, 0.71], ["F", "2i", 0.4608, 0.7357, 0.3711]], "relaxed_in": "r²SCAN+U+rVV10 (U = 2.5 eV on Fe)", "starting_structure": "a guess, made by putting other elements into another crystal's structure, and relaxing or resizing it with learned potentials"}, "ground_state": {"method": "r²SCAN+U+rVV10", "program": "dft", "energy_above_hull_meV_per_atom": 0, "magnetic_order": "ferromagnetic", "kind_of_order_is_decided_in_this_method": false}, "notes_on_the_results": {"notes": ["The Born charges, as means over directions and each element's atoms, are 2.46 for Fe, 5.20 for Ta and −1.07 for F. A line's dipole needn't follow from the mean Born charges, since their principal values run from −2.29 to −0.52 for F.", "The remaining notes are on the crystal's structure and ground state.", "The magnetic order is undecided, since the lowest states are too close to rank with confidence.", "The gap depends on the order: in r²SCAN+U+rVV10 and on the same k-points, another state, with opposed spins and no net moment, has a gap that is 0.05 eV wider."]}, "run_times": {"this_property": ["r²SCAN+U+rVV10 finite-difference Γ-point phonons with their ground state (15 atoms, 60 k-points, spin-polarised): 54 min on 16 vCPUs (Intel Xeon).", "r²SCAN+U+rVV10 single point with Berry-phase polarisation, 46 runs (15 atoms, 75 k-points, spin-polarised): 17 to 62 s each on 16 vCPUs, summing to 27 min.", "HSE06 single point (15 atoms, 18 k-points, spin-polarised): 2.5 min on 16 vCPUs (Intel Xeon).", "HSE06 DFPT permittivity and Born charges with their ground state (15 atoms, 18 k-points, further k-points of its own for the field's response, spin-polarised): 5.9 min on 16 vCPUs (Intel Xeon).", "Together these used 24 vCPU-hours."]}}